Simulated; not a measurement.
{"material": "ScRh₃ on GaP(001)", "family": "metallic compounds on III–V and II–VI semiconductors", "design": {"semiconductor": "GaP", "face": "(001)", "contact": "ScRh3"}, "name": "ScRh₃ on GaP(001)", "semiconductor": "GaP", "semiconductor_face": "(001)", "contact": "ScRh3", "contact_structure": "relaxed from COD 2310176", "contact_space_group": "Pm-3m", "spin": "none, so any magnetic order is left out", "terminating_element": null, "segregated_element": null, "method": "Periodic cells of alternating semiconductor and contact, each with two interfaces and its own orientation of the contact, which takes the strain. The learned potential PET-MAD chose each cell's endings and arrangement. Our DFT code then relaxed all but the semiconductor's middle in r²SCAN (PAW, 480 eV). A barrier joins r²SCAN's Fermi level to the bulk's HSE06 band edges through the electrostatic potential in that middle, with spin–orbit coupling in the valence edge. It and the interface energy are means of the cell's two interfaces. The interface energy is against the bulk semiconductor and the strained contact, whose strain energy is the learned potential's, at the chemical potentials given, which are in the middle of any range that is left free, and against the pure element for any added atoms. That with no reservoir has each cell at the potentials that favour it least, of those that the two crystals allow. A relaxation has settled once its forces are under 0.12 eV/Å and the next step promises under 0.03 eV, or once they are under 0.35 eV/Å and two steps have gained under 0.03 eV.", "check_against_measurements": {"summary": "This method failed its comparison with measurements on such contacts. Against 47 published barriers of cleanly laid contacts on III–V crystals, nearly all pure metals and two on an antimony-covered face, it was 0.30 eV off (root mean square), and 0.19 eV too low on average. The difference between two contacts on one crystal was 0.22 eV off, which is worse than the 0.17 eV of predicting none, though the difference between two semiconductors under one metal did beat that. These compounds, the ordered alloys and interface energies are unchecked. So these values are this method's, and aren't known to be a real contact's.", "properties": {}}, "notes": ["every interface is clean and at 0 K; the search lets the outer 3 to 4 Å of each crystal mix, which for a reactive metal can take up most or all of the contact, as that may be only 11 Å thick", "the search is short and can miss the lowest arrangement, and the barriers have no image lowering or band bending", "the k-mesh is shifted to leave out the zone's centre, so states at a band's very edge aren't sampled; a negative barrier means that the Fermi level lies in the band, and its size is rough", "VASP supplied the band edges' small steps from the k-mesh to the true extrema, and the spin–orbit shift"], "caution": "Some of these results are doubtful; see the notes after them.", "electron_barrier_eV": 0.98, "hole_barrier_eV": 1.25, "hse06_band_gap_eV": 2.23, "interface_energy_J_per_m2": -0.61, "interface_energy_with_no_reservoir_J_per_m2": 0.63, "values_are": "means over the cells", "cells_without_a_result": 0, "barrier_standard_error_eV": 0.23, "barrier_standard_error_is": "from the difference between a cell's two interfaces", "chemical_potentials_against_the_elements_eV": {"Ga": -0.53, "P": -0.53, "Sc": -1.31, "Rh": -0.44}, "cells": [{"contact_face": "(100)", "contact_strains_percent": [-1.1, -1.1], "area_angstrom2": 59.4, "formula": "Ga32P37Rh39Sc18", "electron_barrier_eV": 0.98, "hole_barrier_eV": 1.25, "interface_energy_J_per_m2": -0.61, "rough_electron_barriers_at_the_semiconductors_upper_and_lower_faces_from_the_field_in_its_middle_eV": [1.21, 0.75], "k_mesh": [4, 4, 1], "largest_force_eV_per_angstrom": 0.117, "relaxation_settled": true, "thickest_mixed_layer_angstrom": 1.6, "contact_atoms": 57, "contact_atoms_over_3.6_angstrom_from_the_semiconductors": 29, "structure_from_the_learned_potential": {"lattice_angstrom": [[7.707, 0.0, 0.0], [0.0, 7.707, 0.0], [-0.026, 1.928, 37.843]], "species": ["Rh", "Rh", "Rh", "Rh", "Rh", "Rh", "Rh", "Rh", "Sc", "Sc", "Sc", "Sc", "Rh", "Rh", "Rh", "Rh", "P", "P", "P", "P", "Sc", "Sc", "Ga", "Ga", "Ga", "Ga", "P", "P", "P", "P", "Ga", "Ga", "Ga", "Ga", "P", "P", "P", "P", "Ga", "Ga", "Ga", "Ga", "P", "P", "P", "P", "Ga", "Ga", "Ga", "Ga", "P", "P", "P", "P", "Ga", "Ga", "Ga", "Ga", "P", "P", "P", "P", "Ga", "Ga", "Ga", "Ga", "P", "P", "P", "P", "Ga", "Ga", "Ga", "Ga", "P", "P", "P", "P", "Ga", "Ga", "Ga", "Ga", "P", "P", "P", "P", "Rh", "Rh", "Rh", "Sc", "Sc", "Sc", "Sc", "P", "Rh", "Rh", "Rh", "Rh", "Rh", "Rh", "Rh", "Rh", "Sc", "Sc", "Sc", "Sc", "Rh", "Rh", "Rh", "Rh", "Rh", "Rh", "Rh", "Rh", "Rh", "Rh", "Rh", "Rh", "Sc", "Sc", "Sc", "Sc", "Rh", "Rh", "Rh", "Rh"], "cartesian_positions_angstrom": [[3.876, -0.0, -14.577], [3.874, 3.853, -14.575], [1.911, 1.925, -14.5], [1.911, 5.776, -14.5], [5.836, 5.777, -14.498], [5.836, 1.924, -14.498], [0.02, 3.853, -14.484], [0.019, -0.001, -14.486], [3.87, 5.782, -12.792], [3.87, 1.927, -12.792], [0.022, 5.783, -12.586], [0.022, 1.928, -12.586], [2.006, 0.0, -12.397], [5.741, 0.001, -12.402], [2.006, 3.854, -12.396], [5.741, 3.855, -12.402], [5.672, 5.782, -10.906], [5.672, 1.927, -10.906], [2.075, 5.78, -10.896], [2.075, 1.927, -10.896], [3.88, 0.0, -10.114], [3.883, 3.854, -10.114], [1.231, 5.779, -8.724], [1.231, 1.925, -8.724], [6.493, 1.924, -8.725], [6.493, 5.778, -8.725], [5.752, 3.85, -7.534], [5.753, -0.003, -7.533], [1.956, -0.001, -7.529], [1.955, 3.853, -7.529], [3.854, 3.854, -6.111], [3.854, 0.0, -6.111], [0.0, 3.855, -6.115], [0.001, 0.001, -6.115], [3.854, 5.781, -4.769], [3.854, 1.927, -4.769], [0.0, 5.781, -4.769], [0.0, 1.927, -4.769], [5.781, 1.927, -3.406], [5.781, 5.781, -3.406], [1.927, 1.927, -3.406], [1.927, 5.781, -3.406], [5.781, 3.854, -2.044], [5.781, 0.0, -2.044], [1.927, 3.854, -2.044], [1.927, 0.0, -2.044], [0.0, 0.0, -0.681], [0.0, 3.854, -0.681], [3.854, 0.0, -0.681], [3.854, 3.854, -0.681], [0.0, 1.927, 0.681], [0.0, 5.781, 0.681], [3.854, 1.927, 0.681], [3.854, 5.781, 0.681], [1.927, 5.781, 2.044], [1.927, 1.927, 2.044], [5.781, 5.781, 2.044], [5.781, 1.927, 2.044], [1.927, 0.0, 3.406], [1.927, 3.854, 3.406], [5.781, 0.0, 3.406], [5.781, 3.854, 3.406], [3.854, 3.854, 4.769], [3.854, 0.0, 4.769], [7.708, 3.854, 4.769], [7.708, 0.0, 4.769], [3.852, 5.78, 6.141], [3.866, 1.926, 6.123], [7.706, 5.78, 6.141], [7.692, 1.926, 6.123], [1.926, 1.927, 7.446], [1.926, 5.781, 7.508], [5.78, 1.928, 7.507], [5.78, 5.781, 7.511], [1.926, 3.818, 8.828], [1.928, 0.034, 8.829], [5.78, 7.709, 8.884], [5.779, 3.851, 8.885], [0.024, 0.021, 10.212], [0.023, 3.83, 10.213], [3.829, 3.829, 10.214], [3.831, 0.019, 10.215], [0.207, 5.779, 11.57], [3.642, 5.776, 11.573], [0.006, 1.923, 11.708], [3.842, 1.923, 11.709], [5.777, 1.925, 13.223], [1.924, 5.777, 13.228], [1.922, 1.924, 13.251], [7.642, 3.943, 13.42], [7.64, 7.612, 13.422], [3.914, 3.942, 13.423], [3.915, 7.612, 13.424], [5.777, 5.777, 14.909], [0.052, 1.924, 15.277], [3.796, 1.925, 15.28], [1.924, 0.057, 15.31], [1.923, 3.789, 15.31], [5.777, 3.635, 15.364], [5.777, 0.212, 15.366], [0.217, 5.778, 15.393], [3.63, 5.778, 15.394], [7.718, 3.83, 17.392], [7.719, 0.026, 17.391], [3.833, 3.832, 17.395], [3.831, 0.024, 17.394], [1.923, 5.781, 17.455], [1.924, 1.927, 17.348], [5.775, 5.78, 17.35], [5.772, 1.926, 17.449], [1.918, 3.843, 19.365], [1.918, 7.715, 19.366], [5.78, 3.865, 19.361], [5.78, 7.693, 19.36], [7.694, 5.782, 19.363], [7.709, 1.928, 19.371], [3.858, 5.781, 19.371], [3.843, 1.928, 19.379], [7.699, 3.86, 21.343], [7.699, 0.001, 21.343], [3.85, 3.86, 21.332], [3.85, 0.001, 21.332], [1.91, 5.782, 21.354], [1.91, 1.929, 21.366], [5.786, 5.783, 21.36], [5.786, 1.929, 21.354]]}, "structure_relaxed_in_r2scan": {"lattice_angstrom": [[7.707, 0.0, 0.0], [0.0, 7.707, 0.0], [-0.022, 1.928, 37.811]], "species": ["Rh", "Rh", "Rh", "Rh", "Rh", "Rh", "Rh", "Rh", "Sc", "Sc", "Sc", "Sc", "Rh", "Rh", "Rh", "Rh", "P", "P", "P", "P", "Sc", "Sc", "Ga", "Ga", "Ga", "Ga", "P", "P", "P", "P", "Ga", "Ga", "Ga", "Ga", "P", "P", "P", "P", "Ga", "Ga", "Ga", "Ga", "P", "P", "P", "P", "Ga", "Ga", "Ga", "Ga", "P", "P", "P", "P", "Ga", "Ga", "Ga", "Ga", "P", "P", "P", "P", "Ga", "Ga", "Ga", "Ga", "P", "P", "P", "P", "Ga", "Ga", "Ga", "Ga", "P", "P", "P", "P", "Ga", "Ga", "Ga", "Ga", "P", "P", "P", "P", "Rh", "Rh", "Rh", "Sc", "Sc", "Sc", "Sc", "P", "Rh", "Rh", "Rh", "Rh", "Rh", "Rh", "Rh", "Rh", "Sc", "Sc", "Sc", "Sc", "Rh", "Rh", "Rh", "Rh", "Rh", "Rh", "Rh", "Rh", "Rh", "Rh", "Rh", "Rh", "Sc", "Sc", "Sc", "Sc", "Rh", "Rh", "Rh", "Rh"], "cartesian_positions_angstrom": [[3.869, -0.004, -14.573], [3.871, 3.849, -14.581], [1.896, 1.92, -14.493], [1.896, 5.778, -14.493], [5.847, 5.779, -14.489], [5.847, 1.92, -14.489], [0.021, 3.849, -14.46], [0.024, -0.004, -14.451], [3.872, 5.774, -12.839], [3.872, 1.924, -12.839], [0.018, 5.777, -12.592], [0.018, 1.922, -12.592], [1.994, -0.004, -12.372], [5.752, -0.004, -12.381], [1.99, 3.849, -12.373], [5.755, 3.849, -12.375], [5.636, 5.777, -10.925], [5.636, 1.922, -10.925], [2.104, 5.776, -10.922], [2.105, 1.922, -10.922], [3.882, -0.004, -10.131], [3.876, 3.849, -10.132], [1.238, 5.778, -8.755], [1.238, 1.924, -8.755], [6.487, 1.924, -8.753], [6.487, 5.778, -8.753], [5.76, 3.851, -7.547], [5.76, -0.002, -7.546], [1.948, -0.002, -7.542], [1.947, 3.851, -7.541], [3.854, 3.854, -6.137], [3.854, -0.0, -6.136], [0.0, 3.853, -6.126], [0.001, -0.0, -6.126], [3.854, 5.781, -4.769], [3.854, 1.927, -4.769], [0.0, 5.781, -4.769], [0.0, 1.927, -4.769], [5.781, 1.927, -3.406], [5.781, 5.781, -3.406], [1.927, 1.927, -3.406], [1.927, 5.781, -3.406], [5.781, 3.854, -2.044], [5.781, 0.0, -2.044], [1.927, 3.854, -2.044], [1.927, 0.0, -2.044], [0.0, 0.0, -0.681], [0.0, 3.854, -0.681], [3.854, 0.0, -0.681], [3.854, 3.854, -0.681], [0.0, 1.927, 0.681], [0.0, 5.781, 0.681], [3.854, 1.927, 0.681], [3.854, 5.781, 0.681], [1.927, 5.781, 2.044], [1.927, 1.927, 2.044], [5.781, 5.781, 2.044], [5.781, 1.927, 2.044], [1.927, 0.0, 3.406], [1.927, 3.854, 3.406], [5.781, 0.0, 3.406], [5.781, 3.854, 3.406], [3.854, 3.854, 4.769], [3.854, 0.0, 4.769], [7.708, 3.854, 4.769], [7.708, 0.0, 4.769], [3.854, 5.78, 6.141], [3.87, 1.927, 6.126], [7.706, 5.78, 6.142], [7.691, 1.927, 6.126], [1.927, 1.925, 7.455], [1.926, 5.779, 7.517], [5.78, 1.925, 7.528], [5.78, 5.779, 7.52], [1.927, 3.818, 8.837], [1.927, 0.032, 8.836], [5.78, 7.702, 8.897], [5.78, 3.855, 8.897], [0.028, 0.02, 10.227], [0.028, 3.828, 10.227], [3.825, 3.828, 10.228], [3.826, 0.02, 10.228], [0.208, 5.777, 11.578], [3.644, 5.777, 11.579], [0.015, 1.923, 11.704], [3.837, 1.923, 11.703], [5.778, 1.924, 13.221], [1.926, 5.777, 13.26], [1.926, 1.923, 13.234], [7.655, 3.922, 13.44], [7.653, 7.631, 13.442], [3.903, 3.921, 13.443], [3.903, 7.633, 13.444], [5.778, 5.778, 14.833], [0.031, 1.924, 15.279], [3.82, 1.924, 15.283], [1.923, 0.029, 15.288], [1.923, 3.818, 15.287], [5.78, 3.664, 15.394], [5.779, 0.184, 15.395], [0.181, 5.777, 15.426], [3.668, 5.777, 15.428], [7.746, 3.801, 17.361], [7.747, 0.046, 17.361], [3.81, 3.803, 17.362], [3.809, 0.044, 17.362], [1.925, 5.777, 17.471], [1.926, 1.924, 17.306], [5.778, 5.777, 17.349], [5.775, 1.924, 17.464], [1.921, 3.828, 19.372], [1.921, 7.727, 19.372], [5.782, 3.872, 19.328], [5.782, 7.683, 19.327], [7.684, 5.778, 19.318], [7.706, 1.924, 19.374], [3.873, 5.778, 19.315], [3.847, 1.924, 19.373], [7.694, 3.862, 21.343], [7.694, -0.013, 21.343], [3.863, 3.861, 21.331], [3.863, -0.013, 21.33], [1.915, 5.778, 21.316], [1.915, 1.924, 21.325], [5.789, 5.778, 21.333], [5.789, 1.924, 21.332]]}}], "notes_on_the_results": {"notes": ["in cell 1 the two interfaces together are rich in the semiconductor's anions, as the search could choose among a face's endings and add atoms; a real contact with fewer to draw on could have another barrier", "in its cell the two crystals have mixed, so the interface isn't abrupt: the barrier there is that of the mixed layer found, and not of the contact's own crystal and face, and the interface energy includes the heat of that reaction, as far as this thin cell and short search let it go", "the search could add or remove atoms at the chemical potentials given, as if from a reservoir, and the interface energy includes what that gained; had the two crystals been their only source, with pure elements left over, the same cells would give 0.63 J/m², or less if those elements reacted in turn"]}, "run_times": ["structure search with the learned potential PET-MAD, 3 runs (126 to 165 atoms): 770 to 1,440 s each on 16 vCPUs (AMD EPYC).", "r²SCAN relaxation in our DFT code (126 atoms): 144 s on 16 vCPUs (AMD EPYC).", "r²SCAN single point in our DFT code (126 atoms): 676 s on 16 vCPUs (AMD EPYC)."]}